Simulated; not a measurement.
{"formula": "LaAgSe2", "space_group": "P2_12_12_1", "property": "relaxed structure and formation energy", "method": {"name": "r²SCAN+rVV10", "program": "dft"}, "notes": ["A learned potential took the relaxation's first steps, and DFT finished it. No distortion of lower symmetry was looked for, except any that an order of spins or orbitals brings, so the crystal may be unstable against one.", "The hull is built from a list of measured and predicted phases of these elements, in the same method. Most of those were relaxed by a learned potential and then loosely by DFT, which in a few left the potential's cell as it was.", "In our tests the cohesive energies of 22 transition metals missed by 0.4 eV per atom on average, and a compound carries its elements' errors in proportion.", "A label such as Se1 counts that element's sites, in the structure's order.", "The formation energy is relative to fcc Ag, double hcp La and trigonal Se.", "r²SCAN+rVV10 puts Cu's and Ag's filled d levels too high, so such a compound's gap is typically 0.6 to 1.1 eV too narrow, and can close."], "values": {"formation_energy_eV_per_atom": -1.464, "energy_above_hull_meV_per_atom": 70, "cohesive_energy_eV_per_atom": 4.66, "band_gap_eV": 1.96, "gap_is_direct": true, "least_direct_gap_eV": 1.96, "density_g_per_cm3": 6.17, "volume_Å3_per_atom": 27.22, "magnetic_order": "none", "dimensions_of_bonding": 3, "is_polar": false, "nearest_neighbours_Å": {"Ag–Se": 2.69, "La–Se": 2.94}, "neighbours": {"Ag": "4 Se at 2.69 to 2.78 Å and 3 La (1 at 3.61, 1 at 3.63 and 1 at 3.67 Å) [AgSe₄, with angles of 94 to 140°]", "La": "6 Se at 2.94 to 3.04 Å and 3 Ag (1 at 3.61, 1 at 3.63 and 1 at 3.67 Å) [LaSe₆ octahedron, angles 82 to 98°]", "Se1": "2 Ag at 2.72 and 2.73 Å (105° apart) and 3 La (2 at 3.01 and 1 at 3.04 Å)", "Se2": "2 Ag at 2.69 and 2.78 Å and 3 La (1 at 2.94 and 2 at 3.00 Å)"}, "lowest_mixture_of_other_formulas": [{"formula": "La10Se19", "space_group": "P4_2/n", "share_of_atoms": 0.725, "formation_energy_eV_per_atom": -2.102, "structure_is_from": "the Materials Project"}, {"formula": "Ag", "share_of_atoms": 0.2}, {"formula": "Ag2Se", "space_group": "P2_12_12_1", "share_of_atoms": 0.075, "formation_energy_eV_per_atom": -0.125, "structure_is_from": "the Materials Project"}], "energy_above_that_mixture_meV_per_atom": 70}, "structure": {"cell": {"a": 4.542, "b": 6.735, "c": 14.241}, "sites": [["Ag", "4a", 0.0404, 0.1848, 0.126], ["La", "4a", 0.2469, 0.8163, 0.8746], ["Se", "4a", 0.2435, 0.4901, 0.0188], ["Se", "4a", 0.2474, 0.8778, 0.2277]], "relaxed_in": "r²SCAN+rVV10", "before_relaxation": {"source": "a guess, made by putting other elements into another crystal's structure, and relaxing or resizing it with learned potentials", "space_group": "P2_12_12_1", "cell": {"a": 4.581, "b": 6.835, "c": 14.229}, "sites": [["Ag", "4a", 0.0053, 0.1912, 0.1238], ["La", "4a", 0.2392, 0.8096, 0.8731], ["Se", "4a", 0.2383, 0.4951, 0.0217], ["Se", "4a", 0.2391, 0.8883, 0.226]]}}, "notes_on_the_results": {"notes": ["Through its 4 Se, Ag shares edges with 3 La, and corners with 4 Ag (Ag–Se–Ag 105 to 127°) and 6 La. Through its 6 Se, La shares edges with 3 Ag and 4 La, and corners with 6 Ag and 4 La (La–Se–La 130 to 131°).", "Another structure of this formula, one built by analogy with a form of LaCuSe₂, in space group P2_1/c, lies 70 meV per atom below the crystal. That structure has a formation energy of −1.533 eV per atom and 24.9 Å³ per atom, and is listed with 16 atoms in its primitive cell. On its own mesh of k-points, that structure's gap is 1.3 eV in r²SCAN+rVV10.", "No moments survive from a start with parallel spins.", "The band gap is direct, at Γ."], "on_the_method": {"known_error": "On compounds with a large volume per atom in our tests, it missed measured formation enthalpies by 0.06 eV per atom and volumes by 1.7% on average. Its competing phases and elements may have used any of our builds. Put on one zero, their energies agreed within 0.13 meV per atom in nine of ten, but about one magnetic run in fifty ended in another state."}}, "run_times": {"relaxation_and_ground_state": ["The learned potential PET-MAD, first guess at the structure, which DFT may not use (16 atoms): 8 s on 4 vCPUs (AMD EPYC).", "r²SCAN+rVV10 single point (16 atoms, 24 k-points, spin-polarised): 63 s on 4 vCPUs (Intel Xeon).", "r²SCAN+rVV10 single point (16 atoms, 100 k-points): 17 s on 16 vCPUs (Intel Xeon).", "r²SCAN+rVV10 relaxation (16 atoms, 24 k-points, 6 steps): 29 s on 16 vCPUs (Intel Xeon).", "r²SCAN+rVV10 single point with band energies (16 atoms, 24 k-points, bands at 72 k-points): 39 s on 16 vCPUs (Intel Xeon).", "r²SCAN+rVV10 single point with band energies (16 atoms, 24 k-points, bands at 6 k-points): 31 s on 4 vCPUs (Intel Xeon).", "Together these used 29 vCPU-minutes."]}}